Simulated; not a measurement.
{"formula": "SrErF5", "space_group": "C2/c", "property": "band gap", "method": {"name": "HSE06, without phonons or spin–orbit coupling", "program": "our DFT code"}, "notes": ["Real 4f levels can lie within the gap, and absorb light below it.", "The remaining notes are on the crystal's structure and ground state.", "Er is calculated as trivalent, with its 4f electrons held in the core, so their moment and levels are left out. Its PAW file is pslibrary's, regenerated with an added f projector that was set by agreement with VASP."], "structure": {"cell": {"a": 4.261, "b": 15.535, "c": 5.627, "beta": 93.2}, "sites": [["Sr", "4e", 0, 0.1756, 0.25], ["Er", "4e", 0, 0.4243, 0.25], ["F", "4e", 0, 0.8773, 0.25], ["F", "8f", 0.0087, 0.3117, 0.0027], ["F", "8f", 0.2339, 0.4627, 0.6009]], "relaxed_in": "r²SCAN", "starting_structure": "a calculated one from the Alexandria database"}, "values": {"band_gap_eV": 9.55, "gap_type": "direct", "valence_top_at": "Γ", "conduction_bottom_at": "Γ", "least_direct_gap_eV": 9.55}, "ground_state": {"method": "r²SCAN", "program": "our DFT code", "energy_above_hull_meV_per_atom": 12, "band_gap_eV": 8.15, "magnetic_order_without_4f_moments": "none"}, "notes_on_the_results": {"on_the_method": {"known_error": "In our tests on 19 halides to which it gave over 6 eV, HSE06 was 2 eV narrower than the measured gap on average."}}, "run_times": {"this_property": ["Our DFT code, HSE06 single point with band energies (14 atoms, 36 k-points, bands at 5 k-points): 69 s on 16 vCPUs (Intel Xeon)."]}}